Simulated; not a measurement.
{"formula": "Sr4ZrTi3O12", "space_group": "Pmmm", "property": "electric field gradients and quadrupole couplings", "method": {"name": "r²SCAN", "program": "dft", "known_error": "In our tests on 74 crystals, 83 quadrupole couplings of various elements lay typically 10% from the measured ones, and within 25% four times in five, though small ones can be far off."}, "notes": ["The gradients are for atoms at rest. Vzz is the tensor's principal value of largest size. A coupling is the size of eQVzz/h, for the isotope's tabulated quadrupole moment Q (Stone, IAEA, INDC(NDS)-0833, 2021). A site's number counts its element's sites in the structure's order.", "The remaining notes are on the crystal's structure and ground state.", "The gap in r²SCAN is typically 20 to 30% too narrow, by our tests."], "caution": "Some of these results are doubtful; see the notes after them.", "structure": {"cell": {"a": 3.988, "b": 5.601, "c": 11.208}, "sites": [["Sr", "1a", 0, 0, 0], ["Sr", "1c", 0, 0, 0.5], ["Sr", "2r", 0, 0.5, 0.2606], ["Zr", "1f", 0.5, 0.5, 0], ["Ti", "1h", 0.5, 0.5, 0.5], ["Ti", "2s", 0.5, 0, 0.2549], ["O", "1e", 0, 0.5, 0], ["O", "1g", 0, 0.5, 0.5], ["O", "2q", 0, 0, 0.2584], ["O", "4v", 0.5, 0.2395, 0.1314], ["O", "4v", 0.5, 0.2527, 0.3773]], "relaxed_in": "r²SCAN", "starting_structure": "a calculated one from the Materials Project"}, "values": {"sites": {"Sr1": {"Vzz_1e21_V_per_m2": 0.69, "asymmetry": 0.26, "isotope": "87Sr", "quadrupole_coupling_size_MHz": 5.12, "highest_NQR_line_MHz": 0.849}, "Sr2": {"Vzz_1e21_V_per_m2": -1.96, "asymmetry": 0.03, "isotope": "87Sr", "quadrupole_coupling_size_MHz": 14.4, "highest_NQR_line_MHz": 2.41}, "Sr3": {"Vzz_1e21_V_per_m2": -0.67, "asymmetry": 0.89, "isotope": "87Sr", "quadrupole_coupling_size_MHz": 4.94, "highest_NQR_line_MHz": 0.768}, "Zr": {"Vzz_1e21_V_per_m2": -9.85, "asymmetry": 0.14, "isotope": "91Zr", "quadrupole_coupling_size_MHz": 41.9, "highest_NQR_line_MHz": 12.5}, "Ti1": {"Vzz_1e21_V_per_m2": 2.24, "asymmetry": 0.19, "Vzz_axis": "along a (towards a neighbouring O)", "isotope": "49Ti", "quadrupole_coupling_size_MHz": 13.3, "highest_NQR_line_MHz": 2.85}, "Ti2": {"Vzz_1e21_V_per_m2": 2.33, "asymmetry": 0.04, "Vzz_axis": "along a (towards a neighbouring O)", "isotope": "49Ti", "quadrupole_coupling_size_MHz": 13.9, "highest_NQR_line_MHz": 2.99}, "O1": {"Vzz_1e21_V_per_m2": -3.79, "asymmetry": 0.11, "isotope": "17O", "quadrupole_coupling_size_MHz": 2.35, "highest_NQR_line_MHz": 0.702}, "O2": {"Vzz_1e21_V_per_m2": 2.36, "asymmetry": 0.08, "isotope": "17O", "quadrupole_coupling_size_MHz": 1.46, "highest_NQR_line_MHz": 0.438}, "O3": {"Vzz_1e21_V_per_m2": 2.28, "asymmetry": 0.05, "isotope": "17O", "quadrupole_coupling_size_MHz": 1.41, "highest_NQR_line_MHz": 0.423}, "O4": {"Vzz_1e21_V_per_m2": -0.37, "asymmetry": 0.29, "isotope": "17O", "quadrupole_coupling_size_MHz": 0.23, "highest_NQR_line_MHz": 0.068}, "O5": {"Vzz_1e21_V_per_m2": 1.32, "asymmetry": 0.24, "isotope": "17O", "quadrupole_coupling_size_MHz": 0.82, "highest_NQR_line_MHz": 0.243}}}, "ground_state": {"method": "r²SCAN", "program": "dft", "energy_above_hull_meV_per_atom": 26, "magnetic_order": "none"}, "notes_on_the_results": {"notes": ["Where the asymmetry is near 1, Vzz's sign and axis say little."]}, "run_times": {"this_property": ["r²SCAN single point with electric field gradients (20 atoms, 180 k-points): 28 s on 4 vCPUs (AMD EPYC)."]}}